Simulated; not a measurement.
{"formula": "YSc3Te6", "space_group": "P2_1/m", "property": "band gap", "method": {"name": "HSE06, without phonons or spin–orbit coupling, but for the values that name the coupling", "program": "dft", "known_error": "In our tests on 27 semiconductors to which it gave under 1 eV, HSE06 missed the measured gap by 0.2 eV on average."}, "notes": ["The change that spin–orbit coupling makes to the gap is from HSE06 made self-consistent with it.", "In our tests on 16 gaps under 4 eV, HSE06 with the coupling was 0.2 eV narrower than measured on average, and it can be 1 eV narrower in an ionic crystal.", "Coordinates of k are in the reciprocal axes of the conventional cell.", "The remaining notes are on the crystal's structure and ground state.", "The ground state's band edges weren't searched for again with spin–orbit coupling, so its gap with that may be too wide. The ground state's two gaps alone don't show whether spin–orbit coupling has inverted the bands."], "structure": {"cell": {"a": 12.028, "b": 4.173, "c": 12.259, "beta": 109.56}, "sites": [["Y", "2e", 0.048, 0.25, 0.1997], ["Sc", "2e", 0.1571, 0.25, 0.5832], ["Sc", "2e", 0.4368, 0.25, 0.3379], ["Sc", "2e", 0.6839, 0.25, 0.001], ["Te", "2e", 0.1162, 0.25, 0.9685], ["Te", "2e", 0.3905, 0.25, 0.5605], ["Te", "2e", 0.4791, 0.25, 0.1173], ["Te", "2e", 0.7371, 0.25, 0.774], ["Te", "2e", 0.801, 0.25, 0.2501], ["Te", "2e", 0.9182, 0.25, 0.5932]], "relaxed_in": "r²SCAN+rVV10", "starting_structure": "a calculated one from the Alexandria database"}, "values": {"band_gap_eV": 0.63, "gap_type": "direct", "valence_top_at": "Γ", "conduction_bottom_at": "Γ", "least_direct_gap_eV": 0.63, "band_gap_with_spin_orbit_eV": 0.43, "gap_type_with_spin_orbit": "indirect, but nearly direct", "least_direct_gap_with_spin_orbit_eV": 0.45}, "ground_state": {"method": "r²SCAN+rVV10", "program": "dft", "energy_above_hull_meV_per_atom": 42, "band_gap_eV": 0.32, "band_gap_with_spin_orbit_eV": 0.19, "magnetic_order": "none"}, "notes_on_the_results": {"notes": ["The conduction bands are as low at a point near k = (0.22, 0, −0.15), to within 0.01 eV."]}, "run_times": {"this_property": ["HSE06 single point with band energies, 2 runs (20 atoms, bands at 5 k-points): 36 s (18 k-points) and 41 s (36 k-points) on 32 vCPUs (AMD EPYC).", "HSE06 single point with band energies (20 atoms, 8 k-points, bands at 4 k-points): 28 s on 16 vCPUs (AMD EPYC).", "HSE06+SOC single point with band energies, 2 runs (20 atoms, 18 k-points): 3.4 min (bands at 1 k-point) and 4.4 min (bands at 5 k-points) on 32 vCPUs (AMD EPYC).", "Together these used 5.0 vCPU-hours."]}}